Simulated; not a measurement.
{"film": "amorphous In–Ga–Zn oxide (In:Ga:Zn = 10:1:1)", "defect": "one added H", "method": "Plane-wave PAW DFT in VASP 6.6.1, with the potentials In_d, Ga_d_GW, Zn, O and H, at 450 eV, in a periodic amorphous cell of about 72 metal atoms, made self-consistent at the one k-point (¼, ¼, ¼). Each run begins with a rough one in PBEsol, which in a charged cell gives a BRMIX warning, as it starts from neutral atoms. Every run is a single point at a structure that r²SCAN relaxed in our DFT code, in a cell that a learned potential had quenched. A defect's structure is a minimum from a search about one site. It needn't be the lowest there, nor its charge the stable one. The cell has one defect for about 100 O, and a uniform background cancels any charge. Its O are matched to the perfect film's by the least movement, which also names any vacant site, and a distance from the defect is from the nearest of that site and its H. r²SCAN and LAK are meta-GGAs, and HSE06 is a screened hybrid. A shift is a core electron's binding energy, as XPS sees it, less its element's mean in the perfect cell. An initial-state shift has no hole, and is that of the depth of r²SCAN's 1s level, for the metals too. A shift with the hole comes from the cost in total energy of taking an electron from one atom's O 1s, In 3d, Ga 2p or Zn 2p shell and out of the cell, while the valence electrons relax, without spin, and the atoms and the other core electrons are held. That cost less the 1s level's depth is set against its mean over eight O, or two atoms of that metal, drawn at random from the perfect cell, and the difference is added to the initial-state shift. A defect's cell is aligned with the perfect one on the levels of the half of the atoms that lie furthest from the defect. The atoms described are any hydroxyl's O, the nearest metal to any H on metal and, where electrons are trapped, the nearby metal or pair of metals whose spheres gain most s electrons in r²SCAN. Beside an H, those must also match the metals that hold the electrons in our DFT code. If that leaves no O or no metal, the most changed one is added, which is that within 4 Å whose 1s level the defect moves most, up or down. In, Ga and Zn count as bonded to O within 2.65, 2.35 and 2.5 Å, and to H within 2.45, 2.2 and 2.25, and H to O within 1.3.", "film's_making": "The film is modelled by 7 cubic, periodic and stoichiometric cells of 177 atoms, with no surface and no hydrogen of their own. A learned potential cooled each from a melt, at 30 K/ps from 1,900 to 700 K, at no pressure. Most compositions were cooled more slowly, but those like this one then tend to crystallise. 1 more of this film's cells was dropped for beginning to crystallise. r²SCAN relaxed the cells to zero pressure, though a cube keeps a shear stress of about 1 GPa, and aged them: it put a vacancy (neutral, and +2) or a proton at each O, or a hydride beside each metal atom, relaxed, undid that and relaxed again, and kept any form that was over 0.04 eV lower with no O–O or metal–metal bond. A wider search can still find lower ones. A sputtered or ALD film isn't made so, and its structure may differ.", "known_errors": "An initial-state shift can have the wrong sign beside a defect: in our first 450 or so defects, r²SCAN's hole added 0.4 to 1.0 eV at a hydroxyl, and took 0.3 to 1.0 eV from a metal with trapped electrons, 0.2 ± 0.1 from a hydride's metal and 0.1 ± 0.2 from an O beside a vacancy. Beside a charged defect that was alone, with no free carriers, the shifts would be roughly 0.2 eV higher for each positive charge and lower for each negative one, which can be 100% of them, and that isn't added. The few drawn atoms leave the zero of the shifts with a hole unsure by about 0.04 eV, or 8% of a shift of 0.5 eV. In five defects' cells, a cutoff of 600 eV or four k-points moved r²SCAN's shifts by at most 0.01 eV, or 2% of their mean size. Between gases, such shifts were within about 5% of those of PySCF with all electrons, though each metal had only two or three gases. No larger cell was tried, and no second code has repeated a film.", "lab_check": "Against hydroxyls' measured O 1s shifts in eight crystalline hydroxides and oxyhydroxides, r²SCAN's were 14% (0.16 eV) off on average, mostly too small, which passes our bar of 25%. LAK's and HSE06's were 12% off. In amorphous InGaZnO₄, ZnGa₂O₄ and ZnAl₂O₄, seven separations of O 1s from a metal's line, less the same in that metal's own oxide, were 92% (0.23 eV) off in r²SCAN, which misses that bar, though the sources themselves scatter by 0.1 to 0.3 eV. The shifts of metal–metal bonds in GaSe and InSe had the right sign and were 33% too small, but are too few for a test. No shift at a vacancy or a hydride was checked.", "series": "XPS shifts: added H atoms in amorphous In–Ga–Zn oxide (In:Ga:Zn = 10:1:1)", "cell": {"name": "cell 6, site 122", "atoms_with_no_defect": "In60 Ga6 Zn6 O105", "side_Å": 13.31, "film's_density_g/cm³": 6.57}, "charge": "−1", "hydrogen_is": "a hydroxyl", "atoms_within_4_Å_of_the_defect_or_described_below,_by_their_numbers_in_this_cell,_xyz_in_Å": "H 177: 0.00 0.00 0.00; O 106: -0.75 -0.60 -0.12; Zn 69: 0.20 -2.45 0.07; O 92: 2.26 -0.07 1.25; O 171: -0.35 0.69 2.51; In 15: -1.94 -0.44 1.72; O 123: 1.54 -1.88 -1.18; O 81: 0.66 2.63 -0.16; In 5: -1.57 -0.29 -2.24; In 3: 0.85 1.53 -2.25; O 100: -0.81 -2.51 1.86; O 102: -2.84 0.99 -1.25; In 36: -0.12 2.77 1.87; Ga 61: 2.99 -1.50 0.34; O 121: 2.84 1.43 -1.30; Ga 65: 1.18 -1.45 -2.97; In 30: 2.89 1.89 0.73; In 48: 1.71 0.33 3.27; O 157: -0.56 -2.05 -3.12; O 89: -3.39 -1.59 0.91; O 78: 2.11 -3.01 1.17", "about_this_form": ["In r²SCAN this form's highest filled level lies over the conduction edge or within 0.3 eV of it, so in a larger cell the band may take its electrons.", "Its H is bonded as at charge +1, and metals nearby trap the two further electrons. Except in Ga-rich films with no In, such forms nearly always lie over their site's form at +1 in HSE06, even with the Fermi level at the conduction edge."], "atoms": [{"line": "O 1s of atom 106", "is": "a hydroxyl's O", "neighbours_(and_how_many_O_each_metal_has)": "Zn at 2.09 Å (5 O), In at 2.20 Å (6 O), In at 2.29 Å (5 O); H at 0.969 Å", "from_the_defect_Å": 0.97, "in_the_perfect_film": "Zn at 1.91 Å (4 O), In at 2.11 Å (6 O), In at 2.14 Å (6 O)", "moved_from_there_Å": 0.23, "initial-state_shift_in_r²SCAN_eV": 0.72, "of_which_the_change_from_the_perfect_film_eV": 1.49, "shift_with_the_hole_eV": {"r²SCAN": 1.46, "LAK": 1.55, "HSE06": 1.4}}, {"line": "In 3d of atom 3", "is": "a metal with a share of the trapped electrons", "neighbours": "O at 2.09, 2.21, 2.32 and 2.38 Å; nearest metal In at 3.03 Å", "from_the_defect_Å": 2.85, "in_the_perfect_film": "O at 2.03, 2.09, 2.10, 2.17 and 2.42 Å; nearest metal Ga at 3.12 Å", "moved_from_there_Å": 0.43, "s_electrons_gained_in_r²SCAN": 0.13, "initial-state_shift_in_r²SCAN_eV": 0.16, "of_which_the_change_from_the_perfect_film_eV": 0.11, "shift_with_the_hole_eV": {"r²SCAN": -0.48, "LAK": -0.52, "HSE06": -0.55}}, {"line": "In 3d of atom 5", "is": "a metal with a share of the trapped electrons", "neighbours": "O at 2.06, 2.21, 2.22, 2.24 and 2.29 Å; nearest metal In at 3.03 Å", "from_the_defect_Å": 2.75, "in_the_perfect_film": "O at 2.07, 2.11, 2.11, 2.18, 2.20 and 2.26 Å; nearest metal In at 3.03 Å", "moved_from_there_Å": 0.32, "s_electrons_gained_in_r²SCAN": 0.05, "initial-state_shift_in_r²SCAN_eV": 0.04, "of_which_the_change_from_the_perfect_film_eV": 0.91, "shift_with_the_hole_eV": {"r²SCAN": -0.38, "LAK": -0.44, "HSE06": -0.44}}], "other_atoms_within_4_Å": {"columns": "the atom (and its neighbours), its distance from the defect in Å, its initial-state shift in r²SCAN, and the change in that from the perfect film, in eV", "rows": ["Zn 69 (5 O, was 4 O) 2.46 0.01 -0.05", "O 92 (In2Ga) 2.59 0.07 0.09", "O 171 (In4) 2.63 0.22 0.14", "In 15 (6 O) 2.63 -0.09 0.15", "O 123 (Ga3Zn, was Ga2Zn) 2.70 -0.22 -0.52", "O 81 (In4) 2.72 0.02 -0.12", "O 100 (In3Zn) 3.22 0.13 0.03", "O 102 (In3) 3.26 -0.45 0.14", "In 36 (5 O) 3.35 0.21 0.01", "Ga 61 (5 O, was 4 O) 3.36 -0.02 0.26", "O 121 (In4) 3.43 -0.45 -0.21", "Ga 65 (4 O, was 5 O) 3.51 0.09 -0.06", "In 30 (6 O) 3.53 -0.17 -0.05", "In 48 (6 O) 3.70 0.20 0.28", "O 157 (In3Ga) 3.78 0.64 0.58", "O 89 (In3Zn) 3.85 -0.42 0.04", "O 78 (In2GaZn, was In3Ga) 3.86 0.19 -0.03"]}, "initial-state_shifts_in_r²SCAN_of_the_cell's_104_O_other_than_a_hydroxyl's": {"mean_change_from_the_perfect_film_of_the_10_within_4_Å_eV": 0.02, "greatest_eV": {"here": 0.96, "at_the_same_sites_in_the_perfect_film": 0.9}, "number_over_+0.8_eV": {"here": 1, "at_the_same_sites_in_the_perfect_film": 1}}, "rough_addition_to_the_shifts_beside_the_defect_if_it_were_alone,_with_no_background_or_free_carriers,_as_a_point_charge_in_the_film's_calculated_static_permittivity_eV": -0.17, "mean_seconds_for_one_hole_on_16_vCPUs,_with_the_last_two_starting_from_r²SCAN's_orbitals": {"the start in PBEsol": 216, "r²SCAN": 349, "LAK": 538, "HSE06": 2570}, "run_times": ["r²SCAN ground state, with core levels and field gradients, in VASP, 2 runs (177 to 178 atoms): 493 to 793 s each on 16 vCPUs (AMD EPYC, Intel Xeon).", "single points with a core hole in r²SCAN, then LAK, then HSE06, in VASP, 3 runs (178 atoms): 3,316 to 4,175 s each on 16 vCPUs (AMD EPYC, Intel Xeon).", "LAK ground state, with core levels and field gradients, in VASP (178 atoms): 781 s on 16 vCPUs (Intel Xeon).", "HSE06 ground state, with core levels and field gradients, in VASP (178 atoms): 2,813 s on 16 vCPUs (AMD EPYC)."]}